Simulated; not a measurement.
{"formula": "NbSb2", "space_group": "C2/m", "property": "relaxed structure and formation energy", "method": {"name": "r²SCAN", "program": "dft", "known_error": "On compounds other than oxides and halides in our tests, it missed measured formation enthalpies by 0.06 eV per atom and volumes by 1.6% on average."}, "notes": ["A learned potential took the relaxation's first steps, and DFT finished it. No distortion of lower symmetry was looked for, except any that an order of spins or orbitals brings, so the crystal may be unstable against one.", "The values with spin–orbit coupling rest on a further run, with no atom moved. All the others leave it out.", "The hull is built from a list of measured and predicted phases of these elements, in the same method. Most of those were relaxed by a learned potential and then loosely by DFT, which in a few left the potential's cell as it was.", "In our tests the cohesive energies of 22 transition metals missed by 0.4 eV per atom on average, and a compound carries its elements' errors in proportion.", "The states at the Fermi level are averaged over about 0.1 eV.", "A label such as Sb1 counts that element's sites, in the structure's order.", "The formation energy is relative to bcc Nb and rhombohedral Sb."], "caution": "Some of these results are doubtful; see the notes after them.", "values": {"formation_energy_eV_per_atom": -0.319, "energy_above_hull_meV_per_atom": 0, "cohesive_energy_eV_per_atom": 4.16, "band_gap_eV": 0.0, "states_at_fermi_level_per_eV_per_atom": 0.12, "unenhanced_sommerfeld_coefficient_mJ_per_K2_per_mol_of_atoms": 0.28, "density_g_per_cm3": 8.13, "volume_Å3_per_atom": 22.91, "magnetic_order": "none", "formation_energy_with_spin_orbit_eV_per_atom": -0.319, "band_gap_with_spin_orbit_eV": 0.0, "states_at_fermi_level_with_spin_orbit_per_eV_per_atom": 0.12, "dimensions_of_bonding": 3, "is_polar": false, "nearest_neighbours_Å": {"Sb–Sb": 2.81, "Nb–Sb": 2.85}, "neighbours": {"Nb": "8 Sb at 2.85 to 3.00 Å and 1 Nb at 3.16 Å", "Sb1": "3 Sb (1 at 2.81 and 2 at 3.05 Å) and 3 Nb (2 at 2.85 and 1 at 2.91 Å)", "Sb2": "5 Nb (4 at 2.93 and 1 at 3.00 Å) and 3 Sb (1 at 3.29 and 2 at 3.32 Å)"}, "lowest_mixture_of_other_formulas": [{"formula": "Nb5Sb4", "space_group": "I4/m", "share_of_atoms": 0.6, "formation_energy_eV_per_atom": -0.367, "structure_is_from": "the Materials Project"}, {"formula": "Sb", "share_of_atoms": 0.4}], "energy_above_that_mixture_meV_per_atom": -99}, "measured": ["Measured at 130 K: a = 10.218 Å, b = 3.630 Å, c = 8.315 Å and β = 120.03° (Rehr and Kauzlarich, Acta Crystallographica C, 1994; COD 2009932). The relaxed volume is 3.0% larger. In the measured cell, the relaxed fractional coordinates put every atom within 0.03 Å of its measured place.", "Measured: density 8.22 g/cm³ (monoclinic).", "Measured: volume 22.35 Å³/atom (diffraction).", "Measured: volume 22.25 Å³/atom (130 K, diffraction)."], "structure": {"cell": {"a": 10.283, "b": 3.678, "c": 8.402, "beta": 120.08}, "sites": [["Nb", "4i", 0.1519, 0, 0.1907], ["Sb", "4i", 0.1489, 0, 0.5354], ["Sb", "4i", 0.4047, 0, 0.1093]], "relaxed_in": "r²SCAN", "before_relaxation": {"source": "a measured one from the Crystallography Open Database", "space_group": "C2/m", "cell": {"a": 10.218, "b": 3.63, "c": 8.315, "beta": 120.03}, "sites": [["Nb", "4i", 0.1522, 0, 0.1904], ["Sb", "4i", 0.1474, 0, 0.5346], ["Sb", "4i", 0.4052, 0, 0.1128]]}}, "notes_on_the_results": {"notes": ["Learned potentials relaxed some other structures of this formula and put them higher, and DFT didn't calculate them, so one may still be lower. The nearest is in space group I4/mcm, and is estimated to lie about 55 meV per atom higher.", "The relaxed crystal is itself among the listed phases, one from the Materials Project, and the Materials Project or the COD lists a sample in its space group.", "No lower state came from starting with parallel spins.", "It has no gap, as the valence and conduction bands overlap, by at least 0.30 eV.", "With spin–orbit coupling it has no gap, as the valence and conduction bands overlap by at least 0.25 eV. Without it there is none, as they overlap by at least 0.30 eV. The two overlaps come from different k-points, so a change in them needn't all be the coupling's."]}, "run_times": {"relaxation_and_ground_state": ["r²SCAN single point, 5 runs (6 atoms): from 7 s (240 k-points, light settings) to 32 s (240 k-points, spin-polarised, light settings) on 4 vCPUs (AMD EPYC), summing to 87 s.", "r²SCAN relaxation (6 atoms, 144 k-points, 7 steps): 32 s on 4 vCPUs (AMD EPYC).", "r²SCAN relaxation (6 atoms, 300 k-points, 4 steps): 13 s on 16 vCPUs (AMD EPYC).", "r²SCAN single point with band energies, 2 runs (6 atoms, 384 k-points): 10 s (bands at 482 k-points) and 25 s (bands at 1,584 k-points) on 16 vCPUs (AMD EPYC).", "r²SCAN single point with band energies, 2 runs (6 atoms, 384 k-points): 14 s (bands at 15 k-points) and 15 s (bands at 45 k-points) on 4 vCPUs (AMD EPYC).", "r²SCAN single point with density of states (6 atoms, 144 k-points, 1,152-point k-mesh for the density of states): 5 s on 16 vCPUs (AMD EPYC).", "r²SCAN+SOC single point with density of states (6 atoms, 144 k-points, 1,152-point k-mesh for the density of states): 93 s on 16 vCPUs (Intel Xeon).", "r²SCAN+SOC single point with band energies (6 atoms, 144 k-points, bands at 12 k-points): 11 s on 16 vCPUs (AMD EPYC).", "Together these used 52 vCPU-minutes."]}}